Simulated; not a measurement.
{"formula": "YbHgSn", "space_group": "P6_3mc", "property": "Seebeck coefficient against doping and temperature", "of": {"carriers": "holes"}, "method": {"name": "Boltzmann equation at a constant relaxation time, on r²SCAN's bands with spin–orbit coupling", "program": "The DFT code and BoltzTraP2 26.3.1", "known_error": "In our tests on six undoped semimetals at 300 K, it had the wrong sign in four, and missed the measured coefficients by 9 to 177 μV/K. In later tests with the DFT code on ScAs and WSi₂, whose bands overlap by over 1 eV, it had the right signs, and missed their small coefficients by up to 7 μV/K. Our only test on a doped crystal whose bands overlap by over 0.1 eV in r²SCAN was Cu₃SbSe₄, which is really a semiconductor, and there it missed measured coefficients by up to 340 μV/K."}, "notes": ["Each mass is that of one parabolic band with as many holes and the same conductivity or Seebeck coefficient. Those are of the holes alone, and count the undoped crystal's own among them. The Seebeck mass is null where no such band was found.", "The values without an axis are for grains of all orientations side by side.", "While one sign of carrier conducts, the coefficient depends on how the relaxation time changes with energy, and not on its length. The second set of values has scattering in proportion to the density of states, which in doped crystals missed measurements by more, nearly always falling short, and sometimes had the wrong sign. Among undoped semimetals it had the measured sign in CoSi, NbP, NbAs, TaAs and ScAs, but on r²SCAN's bands not in Fe₂VAl.", "Doping only moves the Fermi level in the static crystal's bands, which is crude at 10²¹ per cm³. Phonon drag and polarons are left out, and whether the crystal can be so doped or so heated isn't calculated.", "The remaining notes are on the crystal's structure and ground state.", "r²SCAN binds trivalent Yb too weakly, by about 0.6 eV for each Yb atom beyond its usual error, and divalent YbCl₂ by 0.4, in our tests against measurement. It also puts Yb's filled 4f levels too high, which narrows the gap of a compound of divalent Yb or closes it."], "caution": "Some of these results are doubtful; see the notes after them.", "values": {"net_doping_per_cm3": [1e+18, 1e+19, 1e+20, 1e+21], "seebeck_coefficient_microvolt_per_K": {"300 K": [-53, -53, -54, -62], "600 K": [-70, -70, -71, -78], "900 K": [-75, -75, -76, -81]}, "seebeck_coefficient_with_scattering_by_density_of_states_microvolt_per_K": {"300 K": [-72, -73, -75, -94], "600 K": [-83, -83, -85, -96], "900 K": [-73, -73, -74, -83]}, "seebeck_coefficient_by_axis_microvolt_per_K": {"a": {"300 K": [-55, -55, -56, -67], "600 K": [-70, -70, -71, -79], "900 K": [-75, -75, -75, -81]}, "c": {"300 K": [-40, -40, -40, -37], "600 K": [-70, -70, -70, -73], "900 K": [-80, -80, -80, -84]}}, "conductivity_over_relaxation_time_1e18_per_ohm_m_s": {"300 K": [76, 76, 73, 56], "600 K": [110, 110, 110, 98], "900 K": [160, 160, 150, 140]}, "conductivity_over_relaxation_time_by_axis_1e18_per_ohm_m_s": {"a": {"300 K": [98, 98, 94, 70], "600 K": [150, 150, 140, 130], "900 K": [200, 200, 200, 180]}, "c": {"300 K": [33, 33, 32, 27], "600 K": [49, 49, 48, 43], "900 K": [70, 70, 69, 63]}}, "undoped_seebeck_coefficient_microvolt_per_K": {"300 K": -53, "600 K": -70, "900 K": -75}, "undoped_seebeck_coefficient_with_scattering_by_density_of_states_microvolt_per_K": {"300 K": -72, "600 K": -83, "900 K": -73}, "undoped_seebeck_coefficient_by_axis_microvolt_per_K": {"a": {"300 K": -55, "600 K": -70, "900 K": -74}, "c": {"300 K": -40, "600 K": -70, "900 K": -80}}, "undoped_conductivity_over_relaxation_time_1e18_per_ohm_m_s": {"300 K": 76, "600 K": 110, "900 K": 160}, "undoped_conductivity_over_relaxation_time_by_axis_1e18_per_ohm_m_s": {"a": {"300 K": 98, "600 K": 150, "900 K": 200}, "c": {"300 K": 33, "600 K": 49, "900 K": 70}}, "undoped_carriers_of_each_sign_per_cm3": {"300 K": 8.7e+20, "600 K": 1.4e+21, "900 K": 2.1e+21}, "fermi_level_below_the_valence_band_top_eV": {"300 K": [0.37, 0.37, 0.38, 0.41], "600 K": [0.31, 0.31, 0.31, 0.34], "900 K": [0.24, 0.24, 0.25, 0.27]}, "conductivity_mass_in_electron_masses": {"300 K": [1.1, 1.1, 1.2, 2.0], "600 K": [2.1, 2.1, 2.2, 3.1], "900 K": [4.2, 4.2, 4.3, 5.2]}, "seebeck_mass_in_electron_masses": {"300 K": [null, null, null, null], "600 K": [0.66, 0.66, 0.65, 0.54], "900 K": [1.5, 1.5, 1.5, 1.5]}, "overlap_of_these_bands_eV": 0.51}, "structure": {"cell": {"a": 4.826, "c": 7.649}, "sites": [["Yb", "2a", 0, 0, 0], ["Hg", "2b", "1/3", "2/3", 0.1843], ["Sn", "2b", "1/3", "2/3", 0.7825]], "relaxed_in": "r²SCAN", "starting_structure": "a calculated one from the Materials Project"}, "ground_state": {"method": "r²SCAN", "program": "dft", "energy_above_hull_meV_per_atom": 0, "magnetic_order": "none"}, "notes_on_the_results": {"notes": ["The undoped crystal's own electrons and holes change the coefficient by 10 μV/K or more up to 10²¹ per cm³ at 300 K, up to 10²¹ at 600 K and up to 10²¹ at 900 K, and the second set's often at heavier doping and lower temperature too. Those values, of which some even have their sign reversed, hang on the overlap, and on giving electrons and holes the same relaxation time. r²SCAN can close a real gap.", "The bands have an overlap of 0.51 eV, against an overlap of 0.80 eV without spin–orbit coupling. A narrow gap or an overlap can change much with the method, and these results with it. r²SCAN puts empty f bands too low and filled ones too high, so these results would be unreliable if the narrow f bands of Yb lay near a band edge, which this calculation doesn't tell.", "Within 0.3 eV of their top, the valence bands have maxima at a point near k = (0.01, 0, 0.12) (2 valleys) and at a point near k = (0.07, 0, 0) (6 valleys, in one spin–orbit branch, 0.12 eV lower). Here k is in the reciprocal axes of the conventional cell. Valleys with a barrier of under 15 meV between them count as one. Where the coupling parts the spins, a valley that is named for a point may lie beside it.", "BoltzTraP2 interpolated the bands from 650 k-points that symmetry leaves distinct, and misses further points in and around the overlap by about 2 meV.", "If the real crystal has a gap, even HSE06 may leave it too narrow or closed, since the structure was relaxed without one, which can move the bonds that set it.", "The undoped values hang on the overlap, and the coefficient above all on the assumption that electrons and holes have the same relaxation time.", "No doping that was calculated gives the coefficient the carriers' own sign, so they have no power factor.", "The remaining notes are on the crystal's structure and ground state.", "Learned potentials relaxed some other structures of this formula and put them higher, and DFT didn't calculate them, so one may still be lower.", "Spin–orbit coupling takes the ground state's density of states at the Fermi level from 0.23 to 0.44 per eV per atom."]}, "run_times": {"this_property": ["r²SCAN+SOC single point with band energies, 4 runs (6 atoms, 486 k-points): from 21 s (bands at 30 k-points) to 60 s (bands at 248 k-points) on 16 vCPUs (AMD EPYC), summing to 3.0 min.", "BoltzTraP2, band interpolation and Boltzmann transport (6 atoms, 36 bands, 650 irreducible k-points): 55 s on 4 vCPUs (AMD EPYC).", "BoltzTraP2, band interpolation and search for valleys (6 atoms, 36 bands, 650 irreducible k-points): 33 s on 4 vCPUs (AMD EPYC).", "Together these used 54 vCPU-minutes."]}}